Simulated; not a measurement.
{"formula": "Ca2Ag", "space_group": "C2/m", "property": "relaxed structure and formation energy", "method": {"name": "r²SCAN", "program": "dft", "known_error": "On alloys and other crystals with few anions or none in our tests, it missed measured formation enthalpies by 0.05 eV per atom and volumes by 1.5% on average. Its competing phases and elements may have used any of our builds. Put on one zero, their energies agreed within 0.13 meV per atom in nine of ten, but about one magnetic run in fifty ended in another state."}, "notes": ["A learned potential took the relaxation's first steps, and DFT finished it. No distortion of lower symmetry was looked for, except any that an order of spins or orbitals brings, so the crystal may be unstable against one.", "The hull is built from a list of measured and predicted phases of these elements, in the same method. Most of those were relaxed by a learned potential and then loosely by DFT, which in a few left the potential's cell as it was.", "In our tests the cohesive energies of 22 transition metals missed by 0.4 eV per atom on average, and a compound carries its elements' errors in proportion.", "The states at the Fermi level are averaged over about 0.1 eV.", "A label such as Ca1 counts that element's sites, in the structure's order.", "The formation energy is relative to fcc Ca and fcc Ag."], "structure": {"cell": {"a": 12.959, "b": 4.113, "c": 8.818, "beta": 125.15}, "sites": [["Ca", "4i", 0.084, 0, 0.3746], ["Ca", "4i", 0.3292, 0, 0.921], ["Ag", "4i", 0.3788, 0, 0.3256]], "relaxed_in": "r²SCAN", "before_relaxation": {"source": "a calculated one from the Alexandria database", "space_group": "C2/m", "cell": {"a": 12.391, "b": 4.284, "c": 8.625, "beta": 123.43}, "sites": [["Ca", "4i", 0.0837, 0, 0.3672], ["Ca", "4i", 0.3279, 0, 0.9205], ["Ag", "4i", 0.3726, 0, 0.3294]]}}, "values": {"formation_energy_eV_per_atom": -0.213, "energy_above_hull_meV_per_atom": 18, "cohesive_energy_eV_per_atom": 2.56, "band_gap_eV": 0.0, "states_at_fermi_level_per_eV_per_atom": 0.71, "unenhanced_sommerfeld_coefficient_mJ_per_K2_per_mol_of_atoms": 1.68, "density_g_per_cm3": 3.25, "volume_Å3_per_atom": 32.03, "magnetic_order": "none", "dimensions_of_bonding": 3, "is_polar": false, "nearest_neighbours_Å": {"Ag–Ag": 2.86, "Ca–Ag": 3.08}, "neighbours": {"Ca1": "5 Ag (2 at 3.16, 2 at 3.19 and 1 at 4.08 Å) and 10 Ca at 3.89 to 4.11 Å", "Ca2": "3 Ag (2 at 3.08 and 1 at 3.24 Å) and 8 Ca at 3.70 to 3.99 Å", "Ag": "1 Ag at 2.86 Å and 8 Ca (7 at 3.08 to 3.24 and 1 at 4.08 Å)"}, "lowest_mixture_of_other_formulas": [{"formula": "Ca5Ag3", "space_group": "I4/mcm", "share_of_atoms": 0.667, "formation_energy_eV_per_atom": -0.257, "structure_is_from": "the Materials Project"}, {"formula": "Ca3Ag", "space_group": "Pnma", "share_of_atoms": 0.333, "formation_energy_eV_per_atom": -0.178, "structure_is_by_analogy": true}], "energy_above_that_mixture_meV_per_atom": 18}, "notes_on_the_results": {"notes": ["Another structure of this formula, one from Alexandria in space group Pnma, lies 7 meV per atom below the crystal. That structure has a formation energy of −0.220 eV per atom and 30.4 Å³ per atom, and is listed with 12 atoms in its primitive cell. On its own mesh of k-points, that structure's gap is zero in r²SCAN.", "No lower state came from starting with parallel or opposed spins. The relaxation ended with a net 0.07 μB in its cell of 6 atoms, which counts as only a trace, so the final run had no spin."]}, "run_times": {"relaxation_and_ground_state": ["The learned potential PET-MAD, first guess at the structure, which DFT may not use (6 atoms): 10 s on 4 vCPUs (Intel Xeon).", "r²SCAN single point, 10 runs (6 atoms): from 7 s (200 k-points, light settings) to 74 s (200 k-points, spin-polarised, light settings) on 4 vCPUs (Intel Xeon), summing to 4.1 min.", "r²SCAN single point, 2 runs (12 atoms, spin-polarised, light settings): 16 s (100 k-points) and 34 s (96 k-points) on 16 vCPUs (Intel Xeon).", "r²SCAN relaxation, 2 runs (6 atoms): 17 s (450 k-points, 5 steps) and 65 s (225 k-points, spin-polarised, 6 steps) on 16 vCPUs (Intel Xeon).", "r²SCAN single point with band energies (6 atoms, 240 k-points, bands at 315 k-points): 10 s on 16 vCPUs (Intel Xeon).", "Together these used 55 vCPU-minutes."]}}